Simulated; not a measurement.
{"formula": "Ca8In2Sn", "space_group": "C2/m", "property": "orbital make-up of the electronic states", "method": {"name": "r²SCAN, with Löwdin's projections of the states", "program": "our DFT code", "known_error": "In our tests on 61 crystals, our DFT code and VASP agreed within 0.05 eV on a centre and 1 point on a share nine times in ten, but another choice of orbitals often changes a share by 10 to 60% of itself, and typically moves a centre by 0.1 eV, or by 0.3 for an early metal's d and 0.7 for a metal's p."}, "notes": ["Our DFT code projects the states on free atoms' orbitals, made orthogonal by Löwdin's method, and our own script averages over energy, so counts and shares are approximate.", "A shell's centre is the mean energy of the middle 80% of its filled states, over all its element's atoms, and its marks are the means around their 10% and 90% points. Its count includes its share of the bonds, so a formally empty shell has one too.", "Energies are from the Fermi level, and states are counted down to −17 eV. A shell may have gaps between its marks, so its centre is a mean and needn't be a level. Weight in a distant band can pull a mark far out, and the centre too.", "Densities of states are of both spins, and are converged to about 5%, except beside narrow peaks and in dips. Those at the Fermi level are averaged over about 0.1 eV, so beside a steep edge they take in its tail.", "The rest of the states lies in shells that aren't named, such as most elements' outer s, or in no orbital, as between the atoms. Most metals' empty p shells aren't projected on, so their neighbours' counts and shares take in part of that weight.", "The empty d shell of Ca is projected on for the shares, and not for the counts.", "The d shell of Ca is wide enough to take in part of the neighbours' states, so its weight at the Fermi level can be too high.", "These states are calculated without spin–orbit coupling, which would split In 5p and Sn 5p."], "caution": "The crystal's structure or ground state is in some doubt; see the notes after the results.", "values": {"filled_shells": {"In 5s": {"electrons_per_atom": 1.6, "centre_eV": -5.54, "lower_mark_eV": -6.0, "upper_mark_eV": -3.4}, "In 5p": {"electrons_per_atom": 4.0, "centre_eV": -1.38, "lower_mark_eV": -2.7, "upper_mark_eV": -0.7}, "Sn 5s": {"electrons_per_atom": 1.7, "centre_eV": -7.46, "lower_mark_eV": -7.6, "upper_mark_eV": -5.4}, "Sn 5p": {"electrons_per_atom": 4.4, "centre_eV": -2.0, "lower_mark_eV": -3.0, "upper_mark_eV": -1.0}}, "states_at_the_fermi_level_per_eV_per_atom": 0.39, "mean_states_per_eV_per_atom_in_ranges_from_the_fermi_level": {"−1.5 to 0 eV": 0.6, "−0.3 to 0 eV": 0.3, "0 to 0.3 eV": 0.53, "0 to 1.5 eV": 0.96}, "shares_at_the_fermi_level_percent": {"Ca 3d": 65, "In 5p": 7, "Sn 5p": 2, "In 5s": 1, "the rest": 25}, "states_at_the_fermi_level_per_eV_per_atom_of_its_element": {"Ca 3d": 0.35, "In 5s": 0.012, "In 5p": 0.14, "Sn 5s": 0.013, "Sn 5p": 0.091}}, "structure": {"cell": {"a": 18.838, "b": 5.443, "c": 7.688, "beta": 111.59}, "sites": [["Ca", "4i", 0.099, 0, 0.4442], ["Ca", "4i", 0.1656, 0, 0.9477], ["Ca", "4i", 0.3007, 0, 0.7084], ["Ca", "4i", 0.4768, 0, 0.2216], ["In", "4i", 0.3218, 0, 0.312], ["Sn", "2a", 0, 0, 0]], "relaxed_in": "r²SCAN", "starting_structure": "a calculated one from the Alexandria database"}, "ground_state": {"method": "r²SCAN", "program": "our DFT code", "energy_above_hull_meV_per_atom": 28, "magnetic_order": "ferromagnetic", "kind_of_order_is_decided_in_this_method": false}, "notes_on_the_results": {"notes": ["Within 1.5 eV of the Fermi level the density of states, per eV and atom and averaged over about 0.1 eV, is highest (1.27) at +1.10 eV. Within 1.5 eV of the Fermi level it is lowest (0.21) at −0.55 eV.", "The remaining notes are on the crystal's structure and ground state.", "The magnetic order is undecided, since a rougher run with opposed spins, which are slight within the atomic spheres, ended near or below parallel spins and wasn't followed up. DFT often gives a metal weak moments that the real one lacks, so this one's may not be real."]}, "run_times": {"this_property": ["Our DFT code, r²SCAN single point with density of states, 4 runs (11 atoms, 245 k-points, 1,521-point k-mesh for the density of states, spin-polarised): 2.7 to 4.3 min each on 16 vCPUs (AMD EPYC), summing to 14 min.", "Of these, the runs added for the analysis of the shells (methods run: r²SCAN) used 1.9 vCPU-hours.", "Of these, the runs added for the analysis of the Fermi level (methods run: r²SCAN) used 1.9 vCPU-hours.", "A calculation may also rest on runs that weren't added for it."]}}